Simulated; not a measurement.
{"material": "amorphous SiO₂/largely crystalline HfO₂ with an oxide layer of 75% Sc and 25% In", "family": "dipole layers between amorphous silica and largely crystalline hafnia", "design": {"dopant": "Sc", "codopant": "In", "share": 25}, "added_cations_1e14_per_cm2": {"In": 1.81, "Sc": 5.44}, "method": "Learned potentials made this structure. NEP89 quenched the two films, and PET-MAD relaxed them, and then, with every mass set to 25 u, melted the middle of the stack at 5000 K, held it at 3200 K for 4.5 ps, cooled it to 1400 K in 9 ps and then to 100 K, and relaxed it. r²SCAN at 500 eV (PAW, Γ point, dipole correction) then relaxed it for up to 12 steps, towards 0.12 eV/Å. Atoms tagged 0 stayed where the potentials put them, and those tagged 2 moved as one body. The undoped stacks' and crystalline oxides' values were calculated beforehand in the DFT code, with the same PAW files. A threshold shift is the vacuum step of a blank, which is the same stack with a layer of HfO₂, less this stack's.", "check_against_measurements": "This method missed its check: for six elements, differences between mean shifts were 0.32 V off, where 0.25 was allowed and predicting no change gives 0.44. That supports a large change's direction, and not its size. The other quantities are unchecked. No measured shift was compared for In. Measured with Sc alone, in other stacks: −0.05 V for a whole film of its oxide, with fixed charge taken out (Adachi et al., ECS Transactions 11(4), 157, 2007).", "limits": "There is no silicon channel, gate metal or fixed charge, and the layer was put at the interface by hand. The potentials have no explicit long-range electrostatics. PET-MAD's energies favour large dipoles more than r²SCAN's do, so it probably exaggerates differences between layers. The slab's free faces can set its gap. The melt's height is fixed by an assumed volume for each oxide, which the added thickness mostly repeats.", "note": "This is one small glass. Its step scatters from glass to glass by 0.6 to 1.2 V, depending on the layer, so only the mean of many is a prediction. A state's shares are as the DFT code divides it among the atoms, and another division would give other shares.", "zero_of_the_shifts": "The blank only adds HfO₂ to HfO₂, which should shift nothing, yet its vacuum step lies 0.26 ± 0.05 V from that of the stack with no layer, for an unknown cause. So the zero of these shifts is unsure by about that much, and those from the blank were mostly more negative than the measured ones. This layer's mean shift is negative from the blank and positive from the stack with no layer, so the calculation doesn't show which way it moves a threshold.", "threshold_shift_of_all_cells_V": {"mean": -0.006, "standard_error": 0.071, "cells": 124, "mean_from_the_stack_with_no_layer": 0.261}, "r2SCAN": {"vacuum_step_hafnia_less_silica_eV": -2.214, "slab_gap_eV": 2.398, "highest_filled_state_shares": {"O": 0.94, "Si": 0.03, "Hf": 0.0, "Sc": 0.03, "In": 0.0}, "lowest_empty_state_shares": {"O": 0.46, "Si": 0.0, "Hf": 0.04, "Sc": 0.06, "In": 0.44}, "threshold_shift_V": 1.33, "largest_force_left_eV_per_angstrom": 1.553, "dopants": {"In": {"effective_coordination_number": 3.84, "oxygen_bond_angstrom": 2.14, "share_of_its_oxygens_on_Si": 0.0, "share_of_its_oxygens_on_Hf": 0.89}, "Sc": {"effective_coordination_number": 4.75, "oxygen_bond_angstrom": 2.073, "share_of_its_oxygens_on_Si": 0.21, "share_of_its_oxygens_on_Hf": 0.75}}, "Si_O_Si_bridges": 45, "oxygens_on_one_Si": 6, "O_O_bonds": 0}, "structure_from_the_learned_potentials": {"cell_angstrom": [10.5, 10.5, 29.0], "elements": "O Si O O O O Si O O O Si O O Si O O Si Si Si O O Si O O O Si Si O Si O O O Si O O Si Si O O Si O Si O Si O O O O Si Si O O Si O O Si O O Si O O O O O O O Si O O O Si O O O Hf O O O O O Hf O O Hf O O Hf O O O Hf O O O Hf O O O Hf O Hf O O O O O O O O O O O Hf O O Hf Hf Hf O O Hf O O Hf Hf Hf Hf Hf Hf Hf O O O Hf Hf Hf O O O O O O Hf O Sc Sc O O Sc O O In O O Sc O O In O O Sc Sc O O", "tags": "01001000101100110111010010110011010010011000100000010010000101110110111111221222111211221221211221211122211212222211212222212122211111112111121211111111111111111111", "positions_angstrom": [[7.891, 5.193, 6.578], [9.288, 1.439, 10.915], [6.822, 0.282, 8.307], [1.609, 0.13, 8.258], [1.975, 1.368, 10.502], [0.536, 1.276, 6.136], [8.693, 3.921, 7.242], [8.406, 7.182, 8.279], [2.895, 9.759, 11.822], [0.491, 7.145, 8.171], [9.343, 4.615, 10.299], [7.877, 1.754, 10.113], [2.058, 3.404, 5.628], [9.74, 7.282, 9.217], [9.59, 6.202, 10.374], [6.901, 8.659, 10.113], [4.563, 2.6, 8.516], [1.49, 4.987, 11.287], [4.291, 4.043, 11.004], [6.582, 6.397, 11.681], [5.439, 8.671, 8.011], [9.566, 8.921, 11.694], [3.94, 5.146, 5.489], [1.858, 6.798, 5.898], [2.002, 6.019, 10.117], [4.308, 0.776, 6.187], [6.949, 4.912, 12.233], [0.226, 8.406, 12.649], [6.03, 9.64, 9.161], [7.02, 7.79, 6.105], [5.326, 8.604, 12.181], [3.825, 1.649, 12.461], [7.302, 1.797, 8.573], [9.84, 8.627, 10.088], [4.41, 7.724, 5.743], [0.564, 7.515, 6.575], [6.747, 7.99, 11.598], [9.622, 7.086, 5.947], [4.414, 2.258, 5.439], [2.517, 0.859, 11.95], [9.301, 0.005, 11.634], [1.221, 1.483, 9.06], [6.127, 2.892, 8.614], [3.434, 6.524, 6.225], [5.573, 4.029, 11.998], [3.928, 3.719, 7.562], [5.436, 10.142, 5.83], [4.317, 1.161, 7.779], [8.194, 6.815, 6.698], [3.628, 3.622, 5.973], [8.135, 2.38, 7.289], [10.118, 1.262, 15.244], [0.884, 2.815, 6.557], [3.536, 6.479, 7.835], [10.183, 1.469, 9.525], [1.424, 10.497, 6.636], [8.848, 4.271, 8.802], [2.868, 0.084, 5.9], [5.616, 8.594, 6.394], [9.672, 2.387, 12.158], [0.703, 9.109, 6.317], [7.457, 4.905, 13.758], [2.852, 4.191, 11.754], [4.867, 10.213, 10.128], [10.112, 3.799, 6.468], [4.083, 2.765, 10.022], [3.437, 6.434, 9.474], [1.507, 2.741, 8.073], [4.493, 5.328, 10.006], [8.139, 8.347, 12.319], [4.169, 9.099, 11.113], [3.775, 7.866, 10.144], [1.943, 3.172, 14.892], [9.498, 6.633, 15.072], [10.035, 0.648, 22.032], [8.287, 10.032, 21.745], [4.803, 9.921, 18.809], [6.535, 9.71, 23.557], [8.286, 7.309, 21.553], [8.282, 2.059, 21.545], [0.891, 2.717, 19.417], [5.991, 5.38, 16.124], [8.162, 1.182, 17.919], [4.784, 8.563, 23.134], [9.983, 6.043, 19.984], [2.675, 8.598, 19.68], [1.283, 8.564, 23.138], [1.283, 4.786, 21.747], [5.993, 3.079, 18.859], [4.784, 10.033, 21.742], [8.284, 3.31, 23.131], [4.353, 1.611, 17.432], [8.285, 4.784, 21.745], [9.513, 3.272, 19.062], [8.099, 6.791, 19.353], [3.035, 2.017, 23.501], [3.039, 7.269, 23.51], [0.82, 5.509, 12.633], [6.534, 5.898, 22.036], [0.971, 2.454, 17.447], [7.767, 2.405, 19.435], [1.46, 1.03, 13.216], [4.782, 4.785, 21.746], [6.531, 7.27, 23.505], [6.533, 2.018, 23.499], [8.481, 6.272, 17.454], [2.72, 1.024, 19.857], [4.78, 7.31, 21.55], [1.929, 10.227, 17.312], [4.782, 2.059, 21.545], [10.03, 2.016, 23.504], [1.284, 10.034, 21.744], [3.034, 0.648, 22.03], [1.281, 7.312, 21.555], [10.377, 0.741, 19.871], [5.504, 3.42, 16.826], [8.286, 8.562, 23.136], [9.99, 7.712, 16.753], [3.033, 9.71, 23.558], [1.28, 2.061, 21.548], [4.783, 3.31, 23.131], [10.036, 9.709, 23.561], [10.031, 7.267, 23.513], [1.323, 9.956, 19.167], [10.034, 5.9, 22.039], [1.335, 6.562, 19.284], [1.282, 3.312, 23.133], [6.536, 0.647, 22.03], [3.033, 5.9, 22.038], [4.016, 10.165, 16.896], [7.63, 3.415, 16.597], [8.58, 9.033, 17.206], [6.65, 0.727, 19.932], [8.113, 5.169, 15.646], [7.068, 9.941, 18.029], [4.515, 7.866, 19.394], [6.533, 4.458, 23.559], [6.615, 5.777, 19.95], [10.0, 4.029, 15.64], [6.723, 8.285, 19.198], [0.198, 8.3, 18.729], [10.033, 4.457, 23.561], [1.626, 4.368, 16.575], [3.032, 4.458, 23.561], [4.692, 1.437, 19.39], [3.538, 2.077, 14.335], [0.357, 4.051, 10.534], [0.934, 6.259, 17.315], [9.489, 2.393, 16.786], [3.275, 0.197, 15.095], [5.999, 10.065, 16.359], [6.787, 0.747, 14.449], [4.188, 7.865, 17.347], [3.269, 6.215, 19.89], [1.218, 10.48, 15.214], [8.121, 4.319, 11.286], [5.341, 2.483, 15.091], [4.112, 6.273, 16.022], [1.618, 4.459, 18.902], [3.641, 4.355, 16.908], [0.689, 6.977, 13.967], [0.19, 2.632, 13.86], [0.702, 8.619, 15.419], [2.31, 6.035, 15.105]]}, "structure_after_r2SCAN": {"cell_angstrom": [10.5, 10.5, 29.0], "elements": "O Si O O O O Si O O O Si O O Si O O Si Si Si O O Si O O O Si Si O Si O O O Si O O Si Si O O Si O Si O Si O O O O Si Si O O Si O O Si O O Si O O O O O O O Si O O O Si O O O Hf O O O O O Hf O O Hf O O Hf O O O Hf O O O Hf O O O Hf O Hf O O O O O O O O O O O Hf O O Hf Hf Hf O O Hf O O Hf Hf Hf Hf Hf Hf Hf O O O Hf Hf Hf O O O O O O Hf O Sc Sc O O Sc O O In O O Sc O O In O O Sc Sc O O", "tags": "01001000101100110111010010110011010010011000100000010010000101110110111111221222111211221221211221211122211212222211212222212122211111112111121211111111111111111111", "positions_angstrom": [[7.891, 5.193, 6.578], [9.253, 1.439, 10.882], [6.822, 0.282, 8.307], [1.609, 0.13, 8.258], [1.992, 1.381, 10.477], [0.536, 1.276, 6.136], [8.693, 3.921, 7.242], [8.406, 7.182, 8.279], [2.922, 9.786, 11.866], [0.491, 7.145, 8.171], [9.356, 4.634, 10.265], [7.848, 1.75, 10.116], [2.058, 3.404, 5.628], [9.74, 7.282, 9.217], [9.642, 6.217, 10.397], [6.919, 8.68, 10.108], [4.563, 2.6, 8.516], [1.476, 4.979, 11.269], [4.277, 4.068, 10.966], [6.534, 6.431, 11.646], [5.439, 8.671, 8.011], [9.539, 8.953, 11.602], [3.94, 5.146, 5.489], [1.858, 6.798, 5.898], [2.0, 6.071, 10.174], [4.308, 0.776, 6.187], [6.934, 4.941, 12.133], [0.307, 8.419, 12.396], [6.03, 9.64, 9.161], [7.02, 7.79, 6.105], [5.363, 8.668, 12.18], [3.818, 1.701, 12.34], [7.302, 1.797, 8.573], [9.756, 8.683, 10.004], [4.41, 7.724, 5.743], [0.564, 7.515, 6.575], [6.759, 8.013, 11.576], [9.622, 7.086, 5.947], [4.414, 2.258, 5.439], [2.499, 0.873, 11.917], [9.248, 0.036, 11.675], [1.221, 1.483, 9.06], [6.127, 2.892, 8.614], [3.434, 6.524, 6.225], [5.54, 4.062, 12.0], [3.928, 3.719, 7.562], [5.436, 10.142, 5.83], [4.317, 1.161, 7.779], [8.194, 6.815, 6.698], [3.628, 3.622, 5.973], [8.135, 2.38, 7.289], [9.656, 1.542, 14.93], [0.884, 2.815, 6.557], [3.536, 6.479, 7.835], [10.182, 1.448, 9.537], [1.424, 10.497, 6.636], [8.848, 4.271, 8.802], [2.868, 0.084, 5.9], [5.616, 8.594, 6.394], [9.575, 2.471, 12.081], [0.703, 9.109, 6.317], [7.56, 4.924, 13.608], [2.848, 4.212, 11.742], [4.869, 10.229, 10.125], [10.112, 3.799, 6.468], [4.078, 2.782, 10.018], [3.429, 6.467, 9.466], [1.507, 2.741, 8.073], [4.483, 5.352, 9.991], [8.16, 8.343, 12.306], [4.179, 9.13, 11.115], [3.778, 7.882, 10.176], [2.048, 3.241, 14.585], [9.633, 6.92, 14.77], [10.182, 0.921, 21.6], [8.434, 10.305, 21.313], [5.075, 10.267, 18.308], [6.682, 9.983, 23.124], [8.433, 7.582, 21.12], [8.43, 2.332, 21.113], [1.199, 2.871, 19.025], [6.184, 5.647, 15.891], [8.261, 1.456, 17.464], [4.931, 8.836, 22.702], [10.075, 6.278, 19.547], [3.094, 9.176, 19.593], [1.431, 8.838, 22.705], [1.43, 5.059, 21.315], [6.137, 3.403, 18.516], [4.931, 10.306, 21.31], [8.431, 3.583, 22.699], [4.608, 1.883, 16.94], [8.432, 5.057, 21.313], [9.759, 3.431, 18.631], [8.223, 7.18, 18.955], [3.183, 2.29, 23.069], [3.186, 7.542, 23.078], [0.73, 5.298, 12.677], [6.682, 6.17, 21.604], [1.208, 2.568, 17.028], [7.946, 2.73, 19.047], [1.356, 1.131, 13.082], [4.929, 5.058, 21.314], [6.678, 7.542, 23.072], [6.68, 2.291, 23.067], [8.663, 6.474, 17.122], [2.874, 1.444, 19.382], [4.928, 7.583, 21.118], [2.241, 10.468, 17.001], [4.929, 2.332, 21.113], [10.178, 2.289, 23.072], [1.431, 10.307, 21.312], [3.181, 0.921, 21.598], [1.428, 7.585, 21.123], [10.563, 0.967, 19.424], [5.718, 3.668, 16.537], [8.433, 8.835, 22.704], [10.168, 7.944, 16.474], [3.18, 9.984, 23.125], [1.428, 2.334, 21.115], [4.93, 3.583, 22.699], [10.183, 9.982, 23.128], [10.179, 7.54, 23.081], [1.582, 10.183, 18.859], [10.181, 6.173, 21.607], [1.447, 6.639, 18.864], [1.43, 3.585, 22.701], [6.683, 0.92, 21.597], [3.18, 6.173, 21.606], [4.226, 10.351, 16.436], [7.851, 3.657, 16.325], [8.721, 9.054, 17.384], [6.839, 1.052, 19.514], [8.303, 5.437, 15.376], [7.179, 10.2, 17.866], [4.659, 8.159, 19.08], [6.68, 4.731, 23.127], [6.79, 6.067, 19.502], [10.246, 4.31, 15.35], [6.744, 8.596, 19.031], [0.645, 8.503, 18.319], [10.181, 4.73, 23.129], [1.82, 4.61, 16.148], [3.179, 4.731, 23.129], [4.838, 1.732, 18.94], [3.788, 2.319, 14.109], [0.373, 4.045, 10.481], [1.049, 6.461, 16.893], [9.756, 2.807, 16.655], [3.378, 0.458, 14.755], [6.416, 10.344, 15.946], [7.44, 1.511, 15.052], [4.356, 8.211, 16.917], [3.389, 6.546, 19.405], [1.285, 10.873, 15.026], [8.064, 4.349, 11.163], [5.768, 2.651, 14.687], [4.32, 6.537, 15.63], [1.821, 4.628, 18.4], [3.845, 4.542, 16.408], [0.832, 7.113, 13.71], [0.233, 3.046, 13.54], [0.741, 9.008, 15.139], [2.487, 6.223, 14.767]]}, "run_times": ["melt and quench of 2 cells with the learned potential PET-MAD, 64 runs (164 atoms): 2,433 to 5,319 s each on 4 vCPUs (AMD EPYC, Intel Xeon).", "r²SCAN relaxation, 126 runs (164 atoms): 102 to 1,076 s each on 16 vCPUs (AMD EPYC, Intel Xeon).", "HSE06 single point, 4 runs (164 atoms): 652 to 1,494 s each on 16 vCPUs (AMD EPYC, Intel Xeon)."]}